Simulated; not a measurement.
{"fragment": "CHNH2", "formula": "CH3N", "face": "TaSi₂(10-12)", "about": "Part of a network of reactions for the thermal atomic layer deposition of TaSi2 on itself. The slab was cut from the crystal at rev-vdW-DF2's lattice (a = 4.800, c = 6.586 Å), and is 7.6 Å thick, with its lowest 52% of atoms held and Si outermost. In rev-vdW-DF2 it had the lowest surface energy of 24 endings of 6 low-index faces that aren't polar, each in its smallest cell, at chemical potentials midway between those of the film's equilibria with its two neighbouring solids. In rev-vdW-DF2's tests of this slab with Cl, CO and an adatom, a finer k-mesh than the energies' moved an energy of adsorption by up to 0.009 eV (0.6%), a wider cell (where the site was the same) by 0.01 eV (0.7%), and more held layers by 0.06 eV (3.8%), where the percentages are of those energies' mean size.", "method": "Plane-wave PAW DFT. rev-vdW-DF2 made the structures and vibrations, from starts that learned potentials proposed, and r²SCAN+rVV10, optB88-vdW and RPBE are single points on those structures. optB88-vdW is close kin to rev-vdW-DF2, so their agreement shows little, and RPBE has no dispersion, so it binds large fragments too weakly. A star marks what is adsorbed. Each fragment is alone in its cell on a clean face, where a film that grows is crowded and rough. Energies are electronic, with no zero-point energy unless they say so. The slab is Ta27Si60, with its lowest 45 atoms held, in a cell of 1.53 nm² by 22.5 Å, with a dipole correction. Its k-mesh is 2×2 shifted for structures and 3×3 shifted for energies, which are extrapolated from a Gaussian smearing of 0.2 eV. Each energy had a search for lower electronic states. rev-vdW-DF2's also tested for a magnet, and the other methods have spin only where it found one. Free molecules and solids were relaxed in rev-vdW-DF2 too, in cells and meshes of their own, and each method has one cutoff for them and the slab. Atoms count as bonded within 1.22 times the sum of their covalent radii plus 0.1 Å, and hollows of different stacking aren't told apart. Wavenumbers are with the slab held still, so by the reduced mass the stretch of a bond to one of its atoms is too low, by up to about half where that atom is much the lighter.", "search": "The learned potential PET-MAD relaxed 40 starts, which were made by docking it at random sites. It then tried 16 changes to the lowest. Another learned potential relaxed 96 more starts. DFT relaxed 3 of the proposed structures.", "known_errors": ["Against 9 binding energies of H, O and small molecules on Ru, Rh and Ir, derived from measurements, the mean absolute error was 0.33 eV (29% of the mean size) in rev-vdW-DF2, 0.49 (43%) in r²SCAN+rVV10, 0.33 (29%) in optB88-vdW and 0.29 (25%) in RPBE. In rev-vdW-DF2, all of them were too strong. RPBE's error is mostly that of NH₃ and two alkanes, which it binds too weakly or not at all. In rev-vdW-DF2, 7 differences between them of over 0.2 eV (0.61 on average) were 25% off, and 100% had the right sign. So rev-vdW-DF2 missed our pass mark (0.2 eV and 25%, with differences under 50% off and 85% right in sign). Trends between faces are barely tested. No measured case had a halogen, a precursor or a large ligand, or was on Mo or a compound.", "A random 75 early fragments were searched again, about three times as hard and from another seed. In rev-vdW-DF2 that found a state over 0.1 eV lower (3% of a mean formation energy) in 6 of them, by at most 0.8 eV. The larger ones among them had had about 50 to 65 starts on PET-MAD, where later ones have 112."], "formation_energy_eV": {"reaction": "CH4(g) + NH3(g) → CHNH2* + 2 H2(g)", "rev-vdW-DF2": 0.79, "r²SCAN+rVV10": 0.9, "optB88-vdW": 0.75, "RPBE": 1.71, "range": "0.96 eV, 93% of their mean size (0.15 eV without RPBE)", "signs": "agree"}, "in_rev-vdW-DF2": {"bonded": "C to 1 Si and 2 Ta; N to 1 Ta", "bonds_to_the_slab_Å": {"C1–Si(s)": [1.9], "C1–Ta(s)": [2.46, 2.56], "N3–Ta(s)": [2.21]}, "own_bonds_Å": {"C1–H2": 1.1, "C1–N3": 1.46, "N3–H4": 1.02, "N3–H5": 1.03}, "bader_charge_e": -1.01, "bader_charges_e": {"C1": -0.73, "H2": 0.04, "N3": -1.09, "H4": 0.4, "H5": 0.38}, "work_function_eV": {"clean": 4.94, "with_it": 4.53}, "d_band_centre_of_the_bonded_atoms_when_clean_eV": 0.59, "largest_move_of_a_slab_atom_Å": 1.07, "wavenumbers_cm-1": "169 264 295 428 496 611 740 919 1035 1070 1265 1552 2986 3177 3414", "poses_and_their_eV_above_it_on_the_structures_mesh": [["C to 1 Si and 2 Ta; N to 1 Ta", 0.0], ["C to 1 Si and 1 Ta; N to 1 Ta", 0.2], ["C to 1 Si and 1 Ta; N to 1 Si", 0.21]], "structure_Å": "C1 0.00 0.00 0.40; H2 -0.32 0.82 1.06; N3 1.27 -0.57 0.86; H4 1.68 -0.09 1.66; H5 1.24 -1.59 1.04; Ta(s) -0.91 1.15 -1.58; Ta(s) 2.06 0.05 -1.11; Si(s) -1.31 -1.27 -0.11"}, "notes_on_the_results": {"doubts": ["It moves an atom of the slab by 1.07 Å, so it doesn't simply lie on the face as that was cut."]}, "run_times": ["a search for a fragment's poses with the learned potential PET-MAD (92 atoms): 151 s on 16 vCPUs (AMD EPYC).", "relaxations with a learned potential, and not DFT (92 atoms): 11 s on one shared H100.", "rev-vdW-DF2 relaxation of a slab, 4 runs (87 to 92 atoms): 36 to 345 s each on 16 vCPUs (AMD EPYC, Intel Xeon).", "rev-vdW-DF2 single point on a slab, with a search for lower electronic states, 3 runs (87 to 92 atoms): 24 to 544 s each on 16 vCPUs (AMD EPYC, Intel Xeon).", "r²SCAN+rVV10 single point on a slab, with a search for lower electronic states, 2 runs (87 to 92 atoms): 109 to 170 s each on 16 vCPUs (AMD EPYC).", "optB88-vdW single point on a slab, with a search for lower electronic states, 2 runs (87 to 92 atoms): 45 to 275 s each on 16 vCPUs (AMD EPYC, Intel Xeon).", "RPBE single point on a slab, with a search for lower electronic states, 2 runs (87 to 92 atoms): 39 to 41 s each on 16 vCPUs (AMD EPYC).", "rev-vdW-DF2 force constants of an adsorbate by finite differences in the DFT code (92 atoms): 703 s on 16 vCPUs (AMD EPYC)."]}